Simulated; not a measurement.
{"formula": "CoSbAs", "space_group": "P2_1/c", "property": "orbital make-up of the electronic states", "method": {"name": "r²SCAN, with Löwdin's projections of the states", "program": "our DFT code", "known_error": "In our tests on 61 crystals, our DFT code and VASP agreed within 0.05 eV on a centre and 1 point on a share nine times in ten, but another choice of orbitals often changes a share by 10 to 60% of itself, and typically moves a centre by 0.1 eV, or by 0.3 for an early metal's d and 0.7 for a metal's p."}, "notes": ["Our DFT code projects the states on free atoms' orbitals, made orthogonal by Löwdin's method, and our own script averages over energy, so counts and shares are approximate.", "A shell's centre is the mean energy of the middle 80% of its filled states, over all its element's atoms, and its marks are the means around their 10% and 90% points. Its count includes its share of the bonds, so a formally empty shell has one too.", "Energies are from the valence-band top, and states are counted down to −12 eV, or −17 for Sb 5s, Sb 5p, As 4s and As 4p. A shell may have gaps between its marks, so its centre is a mean and needn't be a level. Weight in a distant band can pull a mark far out, and the centre too.", "The shares of the highest filled and the lowest empty state are means over any states that are degenerate with them. Those within 0.3 eV can differ, since a flatter band nearby can outweigh that state.", "The rest of the states lies in shells that aren't named, such as most elements' outer s, or in no orbital, as between the atoms. Most metals' empty p shells aren't projected on, so their neighbours' counts and shares take in part of that weight.", "These states are calculated without spin–orbit coupling, which would split Sb 5p."], "caution": "The crystal's structure or ground state is in some doubt; see the notes after the results.", "structure": {"cell": {"a": 6.181, "b": 6.107, "c": 6.209, "beta": 115.89}, "sites": [["Co", "4e", 0.2122, 0.01, 0.207], ["Sb", "4e", 0.3471, 0.6322, 0.1348], ["As", "4e", 0.1482, 0.1418, 0.8326]], "relaxed_in": "r²SCAN", "starting_structure": "a calculated one, made by putting other elements into a structure from the Materials Project or the Crystallography Open Database and relaxing it with the learned potential PET-OMat"}, "values": {"filled_shells": {"Co 3d": {"electrons_per_atom": 8.0, "centre_eV": -1.96, "lower_mark_eV": -3.8, "upper_mark_eV": -0.9}, "Sb 5s": {"electrons_per_atom": 1.7, "centre_eV": -9.33, "lower_mark_eV": -12.3, "upper_mark_eV": -4.6}, "Sb 5p": {"electrons_per_atom": 3.2, "centre_eV": -3.44, "lower_mark_eV": -8.2, "upper_mark_eV": -0.9}, "As 4s": {"electrons_per_atom": 1.7, "centre_eV": -11.26, "lower_mark_eV": -13.1, "upper_mark_eV": -6.2}, "As 4p": {"electrons_per_atom": 3.5, "centre_eV": -3.69, "lower_mark_eV": -7.3, "upper_mark_eV": -1.2}}, "shares_within_0.3_eV_of_the_valence_band_top_percent": {"Sb 5p": 34, "As 4p": 34, "Co 3d": 23, "As 4s": 2, "Sb 5s": 2, "the rest": 5}, "shares_within_0.3_eV_of_the_conduction_band_bottom_percent": {"Co 3d": 64, "As 4p": 19, "Sb 5p": 8, "Sb 5s": 4, "As 4s": 2, "the rest": 2}, "shares_of_the_highest_filled_state_percent": {"As 4p": 44, "Sb 5p": 35, "Co 3d": 11, "Sb 5s": 2, "As 4s": 2, "the rest": 6}, "shares_of_the_lowest_empty_state_percent": {"Co 3d": 74, "As 4p": 13, "Sb 5p": 8, "As 4s": 4, "Sb 5s": 1, "the rest": 1}}, "ground_state": {"method": "r²SCAN", "program": "our DFT code", "energy_above_hull_meV_per_atom": 0, "magnetic_order": "none"}, "notes_on_the_results": {"notes": ["The remaining notes are on the crystal's structure and ground state.", "In r²SCAN, a gap as narrow as this crystal's is often half the real one, or less."]}, "run_times": {"this_property": ["Our DFT code, r²SCAN single point with density of states (12 atoms, 180 k-points, 900-point k-mesh for the density of states): 37 s on 16 vCPUs (AMD EPYC)."]}}